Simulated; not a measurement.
{"series": "abstraction by a radical, as the face changes (reaction: NH₂(g) + H* → NH₃(g); crystal: GaN; cover of the other sites: H)", "what_changes": "the face", "about": "These values are gathered from the members' own records, and the series may have further members that aren't given here. A pair of members is compared in the methods that have both. The methods disagree on it if two put it in opposite orders, each by more than any stated margin, and it's otherwise too close to tell if one is within that margin. Signs are counted likewise. A percentage is null where the mean size is within the margin. Agreement between methods doesn't show that they're right.", "quantities": [{"quantity": "the barrier from the lowest earlier minimum on the surface to the saddle, in eV", "methods_and_checks": ["Plane-wave PAW DFT on slabs in the DFT code, with no zero-point terms. A learned potential proposed the structures, r²SCAN+rVV10 converged them, and any other method is a single point on those. This sort of step missed our check against measurements. Against 3 measured activation energies for an H atom to take hydrogen from silicon or diamond, with zero-point terms added and the lowest of our mechanisms for each, r²SCAN+rVV10 was off by 0.15 eV on average (131% of their mean size), and too low in each. Most of that error is diamond's, as silicon has almost no barrier. RPBE has no dispersion term, so can put a state that dispersion binds, as it does a large adsorbed molecule, far too high. The methods' agreement is therefore also counted without it."], "members": [{"member": "(000-1), at a surface N atom, with one top atom in four uncovered", "r²SCAN+rVV10": 0.37, "HSE06-D3(BJ)": 0.52, "rev-vdW-DF2": 0.19, "RPBE": 0.3}, {"member": "(0001), at a surface Ga atom, with one top atom in four uncovered", "r²SCAN+rVV10": 0.03, "HSE06-D3(BJ)": 0.02, "rev-vdW-DF2": -0.01, "RPBE": 0.01}, {"member": "(0001)-2×2 with N adatoms, at a surface N adatom", "note": "Only a part of the step has a saddle."}], "agreement": {"margin": 0.03, "all methods but RPBE": {"on_each_member's_sign": {"agree": 1, "disagree": 0, "too_close_to_tell": 1}, "on_each_pair's_order": {"agree": 1, "disagree": 0}}, "all methods": {"on_each_member's_sign": {"agree": 1, "disagree": 0, "too_close_to_tell": 1}, "on_each_pair's_order": {"agree": 1, "disagree": 0}}, "HSE06-D3(BJ) against r²SCAN+rVV10": {"on_each_member's_sign": {"agree": 1, "disagree": 0, "too_close_to_tell": 1}, "on_each_pair's_order": {"agree": 1, "disagree": 0}, "mean_difference": 0.07, "mean_absolute_difference_as_percent_of_the_mean_size": 40.0, "mean_absolute_difference_in_changes_between_members_as_percent_of_their_mean_size": 47.1}, "rev-vdW-DF2 against r²SCAN+rVV10": {"on_each_member's_sign": {"agree": 1, "disagree": 0, "too_close_to_tell": 1}, "on_each_pair's_order": {"agree": 1, "disagree": 0}, "mean_difference": -0.11, "mean_absolute_difference_as_percent_of_the_mean_size": 55.0, "mean_absolute_difference_in_changes_between_members_as_percent_of_their_mean_size": 41.2}, "RPBE against r²SCAN+rVV10": {"on_each_member's_sign": {"agree": 1, "disagree": 0, "too_close_to_tell": 1}, "on_each_pair's_order": {"agree": 1, "disagree": 0}, "mean_difference": -0.045, "mean_absolute_difference_as_percent_of_the_mean_size": 22.5, "mean_absolute_difference_in_changes_between_members_as_percent_of_their_mean_size": 14.7}}}, {"quantity": "the largest rise on the whole way from the reactants to the products, any desorption included, in eV", "methods_and_checks": ["Plane-wave PAW DFT on slabs in the DFT code, with no zero-point terms. A learned potential proposed the structures, r²SCAN+rVV10 converged them, and any other method is a single point on those. This sort of step missed our check against measurements. Against 3 measured activation energies for an H atom to take hydrogen from silicon or diamond, with zero-point terms added and the lowest of our mechanisms for each, r²SCAN+rVV10 was off by 0.15 eV on average (131% of their mean size), and too low in each. Most of that error is diamond's, as silicon has almost no barrier. RPBE has no dispersion term, so can put a state that dispersion binds, as it does a large adsorbed molecule, far too high. The methods' agreement is therefore also counted without it."], "members": [{"member": "(000-1), at a surface N atom, with one top atom in four uncovered", "r²SCAN+rVV10": 0.46, "HSE06-D3(BJ)": 0.52, "rev-vdW-DF2": 0.44, "RPBE": 0.3}, {"member": "(0001), at a surface Ga atom, with one top atom in four uncovered", "r²SCAN+rVV10": 1.97, "HSE06-D3(BJ)": 1.97, "rev-vdW-DF2": 1.73, "RPBE": 1.19}, {"member": "(0001)-2×2 with N adatoms, at a surface N adatom", "note": "Its own record lists a doubt.", "r²SCAN+rVV10": 1.78, "HSE06-D3(BJ)": 1.79, "rev-vdW-DF2": 1.61, "RPBE": 1.08}], "agreement": {"margin": 0.03, "all methods but RPBE": {"on_each_member's_sign": {"agree": 3, "disagree": 0}, "on_each_pair's_order": {"agree": 3, "disagree": 0}}, "all methods": {"on_each_member's_sign": {"agree": 3, "disagree": 0}, "on_each_pair's_order": {"agree": 3, "disagree": 0}}, "HSE06-D3(BJ) against r²SCAN+rVV10": {"on_each_member's_sign": {"agree": 3, "disagree": 0}, "on_each_pair's_order": {"agree": 3, "disagree": 0}, "mean_difference": 0.0233, "mean_absolute_difference_as_percent_of_the_mean_size": 1.7, "mean_absolute_difference_in_changes_between_members_as_percent_of_their_mean_size": 4.0}, "rev-vdW-DF2 against r²SCAN+rVV10": {"on_each_member's_sign": {"agree": 3, "disagree": 0}, "on_each_pair's_order": {"agree": 3, "disagree": 0}, "mean_difference": -0.143, "mean_absolute_difference_as_percent_of_the_mean_size": 10.2, "mean_absolute_difference_in_changes_between_members_as_percent_of_their_mean_size": 14.6}, "RPBE against r²SCAN+rVV10": {"on_each_member's_sign": {"agree": 3, "disagree": 0}, "on_each_pair's_order": {"agree": 3, "disagree": 0}, "mean_difference": -0.547, "mean_absolute_difference_as_percent_of_the_mean_size": 39.0, "mean_absolute_difference_in_changes_between_members_as_percent_of_their_mean_size": 41.1}}}, {"quantity": "the saddle's energy from the gas, in eV", "methods_and_checks": ["Plane-wave PAW DFT on slabs in the DFT code, with no zero-point terms. A learned potential proposed the structures, r²SCAN+rVV10 converged them, and any other method is a single point on those. This sort of step missed our check against measurements. Against 3 measured activation energies for an H atom to take hydrogen from silicon or diamond, with zero-point terms added and the lowest of our mechanisms for each, r²SCAN+rVV10 was off by 0.15 eV on average (131% of their mean size), and too low in each. Most of that error is diamond's, as silicon has almost no barrier. RPBE has no dispersion term, so can put a state that dispersion binds, as it does a large adsorbed molecule, far too high. The methods' agreement is therefore also counted without it."], "members": [{"member": "(000-1), at a surface N atom, with one top atom in four uncovered", "r²SCAN+rVV10": -0.09, "HSE06-D3(BJ)": 0.04, "rev-vdW-DF2": -0.25, "RPBE": 0.13}, {"member": "(0001), at a surface Ga atom, with one top atom in four uncovered", "r²SCAN+rVV10": -1.75, "HSE06-D3(BJ)": -1.65, "rev-vdW-DF2": -1.75, "RPBE": -1.16}, {"member": "(0001)-2×2 with N adatoms, at a surface N adatom", "note": "Only a part of the step has a saddle."}], "agreement": {"margin": 0.03, "all methods but RPBE": {"on_each_member's_sign": {"agree": 1, "disagree": 1}, "on_each_pair's_order": {"agree": 1, "disagree": 0}}, "all methods": {"on_each_member's_sign": {"agree": 1, "disagree": 1}, "on_each_pair's_order": {"agree": 1, "disagree": 0}}, "HSE06-D3(BJ) against r²SCAN+rVV10": {"on_each_member's_sign": {"agree": 1, "disagree": 1}, "on_each_pair's_order": {"agree": 1, "disagree": 0}, "mean_difference": 0.115, "mean_absolute_difference_as_percent_of_the_mean_size": 12.5, "mean_absolute_difference_in_changes_between_members_as_percent_of_their_mean_size": 1.8}, "rev-vdW-DF2 against r²SCAN+rVV10": {"on_each_member's_sign": {"agree": 2, "disagree": 0}, "on_each_pair's_order": {"agree": 1, "disagree": 0}, "mean_difference": -0.08, "mean_absolute_difference_as_percent_of_the_mean_size": 8.7, "mean_absolute_difference_in_changes_between_members_as_percent_of_their_mean_size": 9.6}, "RPBE against r²SCAN+rVV10": {"on_each_member's_sign": {"agree": 1, "disagree": 1}, "on_each_pair's_order": {"agree": 1, "disagree": 0}, "mean_difference": 0.405, "mean_absolute_difference_as_percent_of_the_mean_size": 44.0, "mean_absolute_difference_in_changes_between_members_as_percent_of_their_mean_size": 22.3}}}, {"quantity": "the adsorption energy, in eV", "methods_and_checks": ["Plane-wave PAW DFT on slabs in the DFT code, with no zero-point terms. A learned potential proposed the structures, r²SCAN+rVV10 converged them, and any other method is a single point on those. This sort of step missed our check against measurements. Against 3 measured activation energies for an H atom to take hydrogen from silicon or diamond, with zero-point terms added and the lowest of our mechanisms for each, r²SCAN+rVV10 was off by 0.15 eV on average (131% of their mean size), and too low in each. Most of that error is diamond's, as silicon has almost no barrier. RPBE has no dispersion term, so can put a state that dispersion binds, as it does a large adsorbed molecule, far too high. The methods' agreement is therefore also counted without it."], "members": [{"member": "(000-1), at a surface N atom, with one top atom in four uncovered", "r²SCAN+rVV10": -0.46, "HSE06-D3(BJ)": -0.48, "rev-vdW-DF2": -0.44, "RPBE": -0.17}, {"member": "(0001), at a surface Ga atom, with one top atom in four uncovered", "r²SCAN+rVV10": -1.78, "HSE06-D3(BJ)": -1.67, "rev-vdW-DF2": -1.74, "RPBE": -1.17}, {"member": "(0001)-2×2 with N adatoms, at a surface N adatom", "note": "Its own record lists a doubt. In its adsorbed state the surface is already a radical, so the gas has begun to react.", "r²SCAN+rVV10": -1.75, "HSE06-D3(BJ)": -1.69, "rev-vdW-DF2": -1.71, "RPBE": -1.18}], "agreement": {"margin": 0.03, "all methods but RPBE": {"on_each_member's_sign": {"agree": 3, "disagree": 0}, "on_each_pair's_order": {"agree": 2, "disagree": 0, "too_close_to_tell": 1}}, "all methods": {"on_each_member's_sign": {"agree": 3, "disagree": 0}, "on_each_pair's_order": {"agree": 2, "disagree": 0, "too_close_to_tell": 1}}, "HSE06-D3(BJ) against r²SCAN+rVV10": {"on_each_member's_sign": {"agree": 3, "disagree": 0}, "on_each_pair's_order": {"agree": 2, "disagree": 0, "too_close_to_tell": 1}, "mean_difference": 0.05, "mean_absolute_difference_as_percent_of_the_mean_size": 4.8, "mean_absolute_difference_in_changes_between_members_as_percent_of_their_mean_size": 9.8}, "rev-vdW-DF2 against r²SCAN+rVV10": {"on_each_member's_sign": {"agree": 3, "disagree": 0}, "on_each_pair's_order": {"agree": 2, "disagree": 0, "too_close_to_tell": 1}, "mean_difference": 0.0333, "mean_absolute_difference_as_percent_of_the_mean_size": 2.5, "mean_absolute_difference_in_changes_between_members_as_percent_of_their_mean_size": 1.5}, "RPBE against r²SCAN+rVV10": {"on_each_member's_sign": {"agree": 3, "disagree": 0}, "on_each_pair's_order": {"agree": 2, "disagree": 0, "too_close_to_tell": 1}, "mean_difference": 0.49, "mean_absolute_difference_as_percent_of_the_mean_size": 36.8, "mean_absolute_difference_in_changes_between_members_as_percent_of_their_mean_size": 24.2}}}, {"quantity": "the reaction energy, in eV", "methods_and_checks": ["Plane-wave PAW DFT on slabs in the DFT code, with no zero-point terms. A learned potential proposed the structures, r²SCAN+rVV10 converged them, and any other method is a single point on those. This sort of step missed our check against measurements. Against 3 measured activation energies for an H atom to take hydrogen from silicon or diamond, with zero-point terms added and the lowest of our mechanisms for each, r²SCAN+rVV10 was off by 0.15 eV on average (131% of their mean size), and too low in each. Most of that error is diamond's, as silicon has almost no barrier. RPBE has no dispersion term, so can put a state that dispersion binds, as it does a large adsorbed molecule, far too high. The methods' agreement is therefore also counted without it."], "members": [{"member": "(000-1), at a surface N atom, with one top atom in four uncovered", "r²SCAN+rVV10": -0.09, "HSE06-D3(BJ)": -0.02, "rev-vdW-DF2": -0.22, "RPBE": -0.21}, {"member": "(0001), at a surface Ga atom, with one top atom in four uncovered", "r²SCAN+rVV10": -1.24, "HSE06-D3(BJ)": -1.28, "rev-vdW-DF2": -1.44, "RPBE": -1.44}, {"member": "(0001)-2×2 with N adatoms, at a surface N adatom", "note": "Its own record lists a doubt.", "r²SCAN+rVV10": 0.04, "HSE06-D3(BJ)": 0.1, "rev-vdW-DF2": -0.1, "RPBE": -0.1}], "agreement": {"margin": 0.03, "all methods but RPBE": {"on_each_member's_sign": {"agree": 1, "disagree": 1, "too_close_to_tell": 1}, "on_each_pair's_order": {"agree": 3, "disagree": 0}}, "all methods": {"on_each_member's_sign": {"agree": 1, "disagree": 1, "too_close_to_tell": 1}, "on_each_pair's_order": {"agree": 3, "disagree": 0}}, "HSE06-D3(BJ) against r²SCAN+rVV10": {"on_each_member's_sign": {"agree": 2, "disagree": 0, "too_close_to_tell": 1}, "on_each_pair's_order": {"agree": 3, "disagree": 0}, "mean_difference": 0.03, "mean_absolute_difference_as_percent_of_the_mean_size": 12.4, "mean_absolute_difference_in_changes_between_members_as_percent_of_their_mean_size": 8.6}, "rev-vdW-DF2 against r²SCAN+rVV10": {"on_each_member's_sign": {"agree": 2, "disagree": 1}, "on_each_pair's_order": {"agree": 3, "disagree": 0}, "mean_difference": -0.157, "mean_absolute_difference_as_percent_of_the_mean_size": 34.3, "mean_absolute_difference_in_changes_between_members_as_percent_of_their_mean_size": 5.5}, "RPBE against r²SCAN+rVV10": {"on_each_member's_sign": {"agree": 2, "disagree": 1}, "on_each_pair's_order": {"agree": 3, "disagree": 0}, "mean_difference": -0.153, "mean_absolute_difference_as_percent_of_the_mean_size": 33.6, "mean_absolute_difference_in_changes_between_members_as_percent_of_their_mean_size": 6.2}}}]}